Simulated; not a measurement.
{"formula": "InP", "space_group": "F-43m", "property": "point defect", "of": {"defect": "Co on In's site"}, "method": {"name": "r²SCAN+rVV10 supercell at one k-point, searched from several starting structures in PBEsol, corrected for its size, and set against HSE06's band edges, with the energies of the states that are stable or nearly so from a larger supercell of 128 atoms", "program": "VASP 6.6.1, with our DFT code for the band edges and the permittivity, and pydefect 0.10.1 for the correction", "known_error": "Twenty-nine levels of Ti to Cu, nearly all in tetrahedral semiconductors, were 0.2 eV from measured ones on average, but both in gaps of over 3.5 eV were 0.8 too high; formation energies were 0.5 eV off for Schottky and Frenkel pairs, nearly all in halides, and a like calculation of neutral oxygen vacancies was 0.8 eV off; those tests had no larger supercell. This method failed a later check on 3d metals on a host atom's site, though it would have passed without the cases in Ge. It missed 8 of 35 measured levels, and we allowed at most a fifth. With each missed one put at a band edge, it was off by 19% of the gap on average, and a guess of mid-gap by 23%. That leaves out 10 more, which it hadn't been run for. Of the 19 in hosts other than Ge it missed 1, and was off by 10%, against that guess's 24%."}, "notes": ["Charges from +2 to −4 were calculated, in a supercell of 54 atoms whose images lie 12.5 Å apart. There, at one mean-value k-point, away from Γ, VASP relaxed 36 defect structures with PBEsol, and then, with r²SCAN+rVV10, the best at each charge that the defect held. A relaxation stops, often at its first step in the second functional, once it is predicted to gain under 4 meV more in the first or 8 meV in the second, and that gain is counted. One that runs out of steps may have up to 50 meV left. The size correction (after Kumagai and Oba) uses a static permittivity of 12.5.", "An electron that might trap itself beside it wasn't sought. Only the nearest neighbours are listed, so longer bonds may be left out."], "caution": "Some of these results are doubtful; see the notes after them.", "structure": {"cell": {"a": 5.886}, "sites": [["In", "4a", 0, 0, 0], ["P", "4c", 0.25, 0.25, 0.25]], "relaxed_in": "r²SCAN+rVV10", "starting_structure": "a measured one from the Crystallography Open Database"}, "values": {"host_band_gap_eV": 1.42, "stable_charges": [2, 0, -1], "further_charges_may_be_stable": true, "transition_levels": [{"charges": "+2/0", "above_valence_band_eV": 0.03, "below_conduction_band_eV": 1.38}, {"charges": "0/-1", "above_valence_band_eV": 0.19, "below_conduction_band_eV": 1.22}], "formation_energy_with_fermi_level_at_valence_band_top_eV": {"+2": 2.17, "0": 2.23, "-1": 2.43, "-2": 4.19}, "formation_energy_with_fermi_level_in_mid_gap_eV": 1.72, "growth_for_these_energies": {"favours_the_defect": "most", "chemical_potentials_from_elements_at_0_K_eV": {"Co": -0.35, "In": 0.0}, "in_equilibrium_with": ["solid CoP from the Materials Project"]}, "unpaired_electrons": {"+2": 0, "0": 2, "-1": 3}}, "measured": ["Measured on InP (F-43m): defect level above the valence band 0.24 eV (for Co, acceptor, isolated substitutional, DLTS and ODLTS).", "Measured on InP (F-43m): defect level above the valence band 0.3 eV (for Co, deep acceptor, approximate).", "Measured on InP (F-43m): defect level above the valence band 0.24 eV (for Co, single acceptor (0/-)).", "Measured on InP (F-43m): defect level above the valence band 0.32 eV (for Co, deep acceptor)."], "ground_state": {"method": "r²SCAN+rVV10", "program": "our DFT code", "energy_above_hull_meV_per_atom": 0, "magnetic_order": "none"}, "notes_on_the_results": {"notes": ["Aligned by the mean electrostatic potential, HSE06's valence-band top lies 0.23 eV below r²SCAN+rVV10's, and its conduction-band bottom 0.12 eV above r²SCAN+rVV10's, whose gap is 1.06 eV with the supercell's settings. Unless it is said below, a deep level stays put while those edges move, so its depth changes by that edge's shift.", "With r²SCAN+rVV10, VASP also relaxed the states that are stable or nearly so in a larger supercell, of 128 atoms whose images lie 16.6 Å apart, and corrected them likewise. That changed their energies by −0.23 eV at +2, −0.06 eV at +1, +0.03 eV at 0, −0.03 eV at −1 and +0.04 eV at −2. The results include those changes, while the structures, the relaxation that follows a capture and any other state's energy are the first cell's. Counting from the valence-band top, the first cell alone gave (0/−1) at 0.26 eV. A still larger cell might move (+2/0) by up to as much again, either way.", "The level (+2/0) takes more than one electron at once, and there the charge +1 lies at most 0.03 eV higher (which is what a free hole adds to the charge of 0), so the size of any negative U isn't known. At a charge of 0 the hole has a wide orbital made of the band's own states, so that hole's energy is counted from the valence-band top, and moves with it from r²SCAN to HSE06.", "At a charge of 0, with two unpaired electrons and 87% of the atoms' spin on one Co, it has 4 P at 2.31 Å, where In had 4 P at 2.55 Å. At a charge of −1, with three unpaired electrons and 87% of the atoms' spin on one Co, it has 4 P at 2.33 Å, where In had 4 P at 2.55 Å. At a charge of +2, it has 4 P at 2.19 Å, where In had 4 P at 2.55 Å.", "The following capture's numbers are only for information, and aren't settled, since a carrier has a wide orbital, which so small a cell confines. At a charge of 0 the defect can capture an electron from the conduction-band bottom, which frees 1.22 eV. The atoms then move, by 1.1 amu^½ Å in mass-weighted distance, and give 0.09 eV to phonons, so the emission peaks at 1.13 eV. Of that relaxation, 0.04 eV is the correction for the cell's size, mostly for the ions' polarisation beyond it. The motion and its forces are only those within the cell. They relax too little within the cell for the phonons' energy to be told from noise, but by a classical estimate the band is 0.16 eV wide at half its height at 300 K. As it came, that energy is 33 meV, for a Huang–Rhys factor of 2.7, which is only for information. The two states' parabolas cross 3.6 eV up, which is the classical barrier to capture without light. Any error in HSE06's gap passes into these energies.", "Where Co has a partly filled d or f shell, its levels are less sure, since r²SCAN misplaces such a shell. That near the valence-band top, and at so high a charge, (+2/0) may not lie in the gap at all, given the error of the correction for the cell's size.", "These further numbers aren't settled. A state at a charge of +1 isn't counted, since a carrier is too loosely held for this method to be trusted on its energy. If it is counted, then by r²SCAN+rVV10's own states, at +2, +1, 0, −1, −2, −3 and −4, (+1/0) lies 0.08 eV above the valence-band top. A carrier in a wide orbital is counted from its band edge there, and moves with it from r²SCAN to HSE06. The energy of so spread a hole depends on the cell. At its one k-point, the perfect crystal's highest filled level lies 0.09 eV below the valence-band top.", "The charge +1 came out stable among r²SCAN's own states, so the level that skips it may be false.", "With the Fermi level at the valence-band top, the formation energy is 6.71 eV at a charge of −3 and 9.47 eV at −4. By these runs those charges are never stable, and in a larger cell the defect may not keep them.", "The functionals r²SCAN+rVV10, HSE06 and DD-RSH-CAM agree that this defect can turn negative (an acceptor level), but not on whether it can also turn positive (a donor level): in r²SCAN+rVV10 it is stable at a charge of +2, 0 and −1; in HSE06 and DD-RSH-CAM at 0 and −1. A level counts here however deep it is, and needn't dope the crystal. Further charges may be stable in each. No level has a value in two of them. These results aren't independent: each hybrid starts from r²SCAN+rVV10's structures and spins and tries no other charge, and r²SCAN+rVV10 takes HSE06's band edges.", "Across a series of dopants on In's site in this crystal, r²SCAN+rVV10, HSE06 and DD-RSH-CAM mostly agree on the trend of the levels that all three give as values. Among 12 dopants, 31 pairs of those levels have the same charges and lie at least 5% of the gap apart in some functional, and all three put 28 of these pairs in the same order. That leaves out any level that one of them doesn't settle, on which they may agree less. On whether a dopant can turn positive, negative, both or neither anywhere in the gap, they agree for 19 of the 21 whose stable charges all three give.", "The remaining notes are on the crystal's structure and ground state.", "At its size, the gap in r²SCAN+rVV10 is typically 20 to 40% too narrow, by our tests, and can be under half the real one."]}, "run_times": {"this_property": ["Our DFT code, r²SCAN single point, 2 runs (2 atoms): 2 s (6×6×6 k-mesh) and 3 s (9×9×9 k-mesh) on 4 vCPUs (Intel Xeon).", "Our DFT code, r²SCAN single point with band energies, 3 runs (2 atoms): from 4 s (7×7×7 k-mesh, bands at 4 k-points) to 7 s (6×6×6 k-mesh, bands at 45 k-points) on 4 vCPUs, summing to 17 s.", "Our DFT code, HSE06 single point with band energies (2 atoms, 7×7×7 k-mesh, bands at 2 k-points): 11 s on 16 vCPUs (AMD EPYC).", "Our DFT code, r²SCAN DFPT Γ-point phonons, permittivity and Born charges with their ground state (2 atoms, 432 k-points, 2,000-point k-mesh for the density and further k-points of its own for the field's response): 14 s on 4 vCPUs (AMD EPYC).", "pydefect, finite-size charge corrections, 44 runs: 1 to 3 s each on 4 vCPUs (AMD EPYC), summing to 88 s.", "Its runs, timed or not, include those on the perfect crystal, and any on an element, but not those behind its hull of competing phases."]}}